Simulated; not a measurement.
{"formula": "GaAl2Ge", "space_group": "R3m", "property": "Bader charges", "method": {"name": "r²SCAN, with Bader's analysis of the density", "program": "our DFT code", "known_error": "In our tests on over 100 crystals, our DFT code's and VASP's mean charges of an element differed by 0.01 e in the median, and by about 0.3 e at most, in perchlorates, where our DFT code's match a calculation with all the electrons."}, "notes": ["A Bader charge is not an oxidation state: in a salt it's usually smaller, and in an alloy it also counts how the atoms share the space.", "Our own script averages the atoms' charges, and gives any maximum of the density on a bond between two like atoms of a non-metal or metalloid to those atoms.", "Electrons between the atoms, as in an electride, count as an atom's unless the density has a maximum there."], "structure": {"cell": {"a": 4.001, "c": 16.311}, "sites": [["Ga", "3a", 0, 0, 0], ["Al", "3a", 0, 0, 0.4149], ["Al", "3a", 0, 0, 0.5846], ["Ge", "3a", 0, 0, 0.8383]], "relaxed_in": "r²SCAN", "starting_structure": "a calculated one from the Alexandria database"}, "values": {"mean_charges_e": {"Ga": -1.05, "Al": 1.31, "Ge": -1.57}, "mean_basin_volumes_Å3": {"Ga": 24.1, "Al": 11.4, "Ge": 28.6}}, "ground_state": {"method": "r²SCAN", "program": "our DFT code", "energy_above_hull_meV_per_atom": 112, "magnetic_order": "none"}, "run_times": {"this_property": ["Our DFT code, r²SCAN single point with Bader charges (4 atoms, 3,136 k-points): 26 s on 4 vCPUs (AMD EPYC)."]}}